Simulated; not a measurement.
{"formula": "C6H4Br2S", "space_group": "P2_1/c", "property": "band gap", "method": {"name": "HSE06, without phonons or spin–orbit coupling, but for the values that name the coupling", "program": "dft", "known_error": ""}, "notes": ["HSE06's band edges were sought on its k-mesh, at points where the ground state's bands lie at or near their edges, and where its own levels pointed to a narrower gap. So a place that symmetry doesn't fix is usually taken from those bands, and is only rough.", "Coordinates of k are in the reciprocal axes of the conventional cell."], "structure": {"cell": {"a": 9.603, "b": 7.061, "c": 11.358, "beta": 109.79}, "sites": [["C", "4e", 0.0489, 0.1927, 0.4292], ["C", "4e", 0.0977, 0.7461, 0.0776], ["C", "4e", 0.1755, 0.2466, 0.0229], ["C", "4e", 0.2296, 0.7061, 0.1635], ["C", "4e", 0.2813, 0.0741, 0.4056], ["C", "4e", 0.3075, 0.1871, 0.5089], ["H", "4e", 0.101, 0.6642, 0.5006], ["H", "4e", 0.171, 0.1584, 0.0995], ["H", "4e", 0.361, 0.0051, 0.3719], ["H", "4e", 0.417, 0.2212, 0.5725], ["S", "4e", 0.0965, 0.0488, 0.3248], ["Br", "4e", 0.2573, 0.5508, 0.3042], ["Br", "4e", 0.4063, 0.6907, 0.6526]], "relaxed_in": "r²SCAN+rVV10", "starting_structure": "a measured one from the Crystallography Open Database"}, "values": {"band_gap_eV": 3.42, "gap_type": "direct", "valence_top_at": "near k = (0.5, 0.08, 0)", "conduction_bottom_at": "near k = (0.5, 0.08, 0)", "least_direct_gap_eV": 3.42, "band_gap_with_spin_orbit_eV": 3.41}, "ground_state": {"method": "r²SCAN+rVV10", "program": "dft", "energy_above_hull_meV_per_atom": 248, "band_gap_eV": 2.74, "magnetic_order": "none"}, "notes_on_the_results": {"notes": ["The gap with spin–orbit coupling is HSE06's, less the 0.01 eV that the coupling takes from the gap in r²SCAN on this structure."]}, "run_times": {"this_property": ["HSE06 single point with band energies (52 atoms, 18 k-points, bands at 8 k-points): 38 s on 32 vCPUs (AMD EPYC).", "r²SCAN single point (52 atoms, 18 k-points): 21 s on 4 vCPUs (Intel Xeon 6975P-C).", "r²SCAN single point (52 atoms, 60 k-points): 15 s on 16 vCPUs (Intel Xeon).", "r²SCAN single point with band energies (52 atoms, 18 k-points, bands at 61 k-points): 34 s on 16 vCPUs (Intel Xeon).", "r²SCAN single point with band energies, 2 runs (52 atoms, 18 k-points): 47 s (bands at 21 k-points) and 52 s (bands at 23 k-points) on 4 vCPUs (Intel Xeon 6975P-C).", "r²SCAN+SOC single point with band energies (52 atoms, 18 k-points, with a search for the band edges over many further k-points): 26 s on 16 vCPUs (AMD EPYC).", "Together these used 48 vCPU-minutes.", "Of these, the runs added for a study of the band edges with spin–orbit coupling (methods run: r²SCAN, r²SCAN+SOC) used 28 vCPU-minutes.", "A calculation may also rest on runs that weren't added for it."]}}